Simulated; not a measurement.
{"formula": "Ca2InTaO6", "space_group": "C2/m", "property": "band gap", "method": {"name": "HSE06, without phonons or spin–orbit coupling, but for the values that name the coupling", "program": "dft"}, "notes": ["HSE06's band edges were sought on its k-mesh, at points where the ground state's bands lie at or near their edges, and where its own levels pointed to a narrower gap. So a place that symmetry doesn't fix is usually taken from those bands, and is only rough.", "The change that spin–orbit coupling makes to the gap is from HSE06 made self-consistent with it.", "Coordinates of k are in the reciprocal axes of the conventional cell."], "caution": "The crystal's structure or ground state is in some doubt; see the notes after the results.", "values": {"band_gap_eV": 5.38, "gap_type": "indirect", "valence_top_at": "near k = (0.28, 0, −0.28)", "conduction_bottom_at": "zone-boundary point k = (1, 0, 0)", "least_direct_gap_eV": 5.42, "least_direct_gap_at": "zone-boundary point k = (1, 0, 0)", "band_gap_with_spin_orbit_eV": 5.37, "least_direct_gap_with_spin_orbit_eV": 5.41}, "structure": {"cell": {"a": 9.694, "b": 5.67, "c": 5.616, "beta": 124.88}, "sites": [["Ca", "4i", 0.2491, 0, 0.7252], ["In", "2a", 0, 0, 0], ["Ta", "2d", 0, 0.5, 0.5], ["O", "4i", 0.2637, 0, 0.1507], ["O", "8j", 0.0631, 0.2573, 0.3244]], "relaxed_in": "r²SCAN", "starting_structure": "a calculated one from the Alexandria database"}, "ground_state": {"method": "r²SCAN", "program": "dft", "energy_above_hull_meV_per_atom": 30, "band_gap_eV": 4.35, "band_gap_with_spin_orbit_eV": 4.34, "magnetic_order": "none"}, "notes_on_the_results": {"notes": ["The remaining notes are on the crystal's structure and ground state.", "The crystal lies 30 meV per atom above another structure of this formula, one from the Materials Project in space group P2_1/c."], "on_the_method": {"known_error": "In our tests on 35 oxides of early transition metals to which it gave over 4 eV, HSE06's gap was always wider than the measured one, mostly an edge of absorption, by 1.0 eV on average."}}, "run_times": {"this_property": ["HSE06 single point with band energies, 2 runs (10 atoms): 9 s (3×3×3 k-mesh, bands at 2 k-points) and 17 s (48 k-points, bands at 6 k-points) on 16 vCPUs (AMD EPYC).", "HSE06+SOC single point with band energies (10 atoms, 3×3×3 k-mesh, bands at 2 k-points): 41 s on 16 vCPUs (AMD EPYC).", "Together these used 18 vCPU-minutes."]}}